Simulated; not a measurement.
{"series": "Core levels after a step on several surfaces: SiCl₄ dissociates at its bond to Cl", "what_changes": "the surface", "about": "These values are gathered from the members' own records, and the series may have further members that aren't given here. A pair of members is compared in the methods that have both. The methods disagree on it if two put it in opposite orders, each by more than any stated margin, and it's otherwise too close to tell if one is within that margin. Signs are counted likewise. A percentage is null where the mean size is within the margin. Agreement between methods doesn't show that they're right.", "quantities": [{"quantity": "Si 2p3/2 binding energy from the Fermi level, in eV", "methods_and_checks": ["Plane-wave PAW DFT in VASP 6.6.1, as the difference of total energies with and without a core hole, corrected on a surface for the hole's periodic images. Each functional takes the same structure, which r²SCAN+rVV10 in our DFT code relaxed, mostly from a learned potential's proposal. Each element's binding energies are tied to one measured line, so the functionals' agreement on their size shows little, and it's their changes between members that test them. The runs have a frozen core, and on our test molecules r²SCAN's 2p shifts of Al, Si, P and S were on average 6 to 7% larger than all-electron PySCF's, by up to 0.6 eV, and some metals' were off by as large a share or more. A small shift whose initial- and final-state parts nearly cancel can be off by a larger one. A member with unlike atoms of an element gives the sort that its note names. Unless the quantity names an element, that atom can be of another element from one member to the next, as the one that binds comes first. Outside metals each face has its own zero, its vacuum level, so a change of binding energy between faces includes that of their potentials, and spectra wouldn't show it as it stands. Members can differ in their site and coverage, and their own records have the known errors."], "members": [{"member": "bare Al(111)", "note": "2p3/2 of Si in Cl3Si, bonded to 3 Cl, and to Al of the surface; its sort is unchecked against measurements", "r²SCAN": 101.54, "RPBE": 101.46, "PBEsol": 101.51}, {"member": "bare Co(0001)", "note": "2p3/2 of Si in Cl3Si, bonded to 3 Cl, and to 3 Co of the surface; its own record has a doubt; its sort is unchecked against measurements", "r²SCAN": 101.33, "RPBE": 101.27, "PBEsol": 101.3}, {"member": "bare Mo(110)", "note": "2p3/2 of Si in Cl3Si, bonded to 3 Cl, and to 2 Mo of the surface; its own record has a doubt; its sort is unchecked against measurements", "r²SCAN": 101.19, "RPBE": 101.12, "PBEsol": 101.17}, {"member": "bare Pt(111)", "note": "2p3/2 of Si in Cl3Si, bonded to 3 Cl, and to Pt of the surface; its own record has a doubt; its sort is unchecked against measurements", "r²SCAN": 101.42, "RPBE": 101.34, "PBEsol": 101.33}, {"member": "bare Rh(111)", "note": "2p3/2 of Si in Cl3Si, bonded to 3 Cl, and to 2 Rh of the surface; its sort is unchecked against measurements", "r²SCAN": 101.45, "RPBE": 101.38, "PBEsol": 101.39}, {"member": "bare Ru(0001)", "note": "2p3/2 of Si in Cl3Si, bonded to 3 Cl, and to Ru of the surface; its own record has a doubt; its sort is unchecked against measurements", "r²SCAN": 101.38, "RPBE": 101.31, "PBEsol": 101.33}, {"member": "bare W(110)", "note": "2p3/2 of Si in Cl3Si, bonded to 3 Cl, and to 3 W of the surface; its own record has a doubt; its sort is unchecked against measurements", "r²SCAN": 101.31, "RPBE": 101.25, "PBEsol": 101.29}], "agreement": {"margin": 0.1, "all methods": {"on_each_member's_sign": {"agree": 7, "disagree": 0}, "on_each_pair's_order": {"agree": 10, "disagree": 0, "too_close_to_tell": 11}}, "RPBE against r²SCAN": {"on_each_member's_sign": {"agree": 7, "disagree": 0}, "on_each_pair's_order": {"agree": 12, "disagree": 0, "too_close_to_tell": 9}, "mean_difference": -0.07, "mean_absolute_difference_as_percent_of_the_mean_size": 0.1, "mean_absolute_difference_in_changes_between_members_as_percent_of_their_mean_size": 7.0}, "PBEsol against r²SCAN": {"on_each_member's_sign": {"agree": 7, "disagree": 0}, "on_each_pair's_order": {"agree": 10, "disagree": 0, "too_close_to_tell": 11}, "mean_difference": -0.0429, "mean_absolute_difference_as_percent_of_the_mean_size": 0.0, "mean_absolute_difference_in_changes_between_members_as_percent_of_their_mean_size": 21.8}}}, {"quantity": "Cl 2p3/2 binding energy from the Fermi level, in eV", "methods_and_checks": ["Plane-wave PAW DFT in VASP 6.6.1, as the difference of total energies with and without a core hole, corrected on a surface for the hole's periodic images. Each functional takes the same structure, which r²SCAN+rVV10 in our DFT code relaxed, mostly from a learned potential's proposal. Each element's binding energies are tied to one measured line, so the functionals' agreement on their size shows little, and it's their changes between members that test them. The runs have a frozen core, and on our test molecules r²SCAN's 2p shifts of Al, Si, P and S were on average 6 to 7% larger than all-electron PySCF's, by up to 0.6 eV, and some metals' were off by as large a share or more. A small shift whose initial- and final-state parts nearly cancel can be off by a larger one. A member with unlike atoms of an element gives the sort that its note names. Unless the quantity names an element, that atom can be of another element from one member to the next, as the one that binds comes first. Outside metals each face has its own zero, its vacuum level, so a change of binding energy between faces includes that of their potentials, and spectra wouldn't show it as it stands. Members can differ in their site and coverage, and their own records have the known errors."], "members": [{"member": "bare Al(111)", "note": "2p3/2 of Cl, bonded to Al of the surface; its sort is unchecked against measurements", "r²SCAN": 198.0, "RPBE": 198.05, "PBEsol": 198.11}, {"member": "bare Co(0001)", "note": "2p3/2 of Cl, bonded to 3 Co of the surface; its own record has a doubt; its sort is unchecked against measurements", "r²SCAN": 198.6, "RPBE": 198.65, "PBEsol": 198.68}, {"member": "bare Mo(110)", "note": "2p3/2 of Cl, bonded to 3 Mo of the surface; its own record has a doubt; its sort is unchecked against measurements", "r²SCAN": 199.39, "RPBE": 199.41, "PBEsol": 199.45}, {"member": "bare Pt(111)", "note": "2p3/2 of Cl, bonded to 3 Pt of the surface; its own record has a doubt; its sort is unchecked against measurements", "r²SCAN": 198.42, "RPBE": 198.51, "PBEsol": 198.57}, {"member": "bare Rh(111)", "note": "2p3/2 of Cl, bonded to 3 Rh of the surface; its sort is unchecked against measurements", "r²SCAN": 198.56, "RPBE": 198.64, "PBEsol": 198.69}, {"member": "bare Ru(0001)", "note": "2p3/2 of Cl, bonded to 3 Ru of the surface; its own record has a doubt; its sort is unchecked against measurements", "r²SCAN": 198.85, "RPBE": 198.92, "PBEsol": 198.98}, {"member": "bare W(110)", "note": "2p3/2 of Cl, bonded to 3 W of the surface; its own record has a doubt; its sort is unchecked against measurements", "r²SCAN": 199.53, "RPBE": 199.58, "PBEsol": 199.61}], "agreement": {"margin": 0.1, "all methods": {"on_each_member's_sign": {"agree": 7, "disagree": 0}, "on_each_pair's_order": {"agree": 20, "disagree": 0, "too_close_to_tell": 1}}, "RPBE against r²SCAN": {"on_each_member's_sign": {"agree": 7, "disagree": 0}, "on_each_pair's_order": {"agree": 20, "disagree": 0, "too_close_to_tell": 1}, "mean_difference": 0.0586, "mean_absolute_difference_as_percent_of_the_mean_size": 0.0, "mean_absolute_difference_in_changes_between_members_as_percent_of_their_mean_size": 4.3}, "PBEsol against r²SCAN": {"on_each_member's_sign": {"agree": 7, "disagree": 0}, "on_each_pair's_order": {"agree": 20, "disagree": 0, "too_close_to_tell": 1}, "mean_difference": 0.106, "mean_absolute_difference_as_percent_of_the_mean_size": 0.1, "mean_absolute_difference_in_changes_between_members_as_percent_of_their_mean_size": 6.2}}}, {"quantity": "shift from the substrate's own line, of a surface atom that the species has changed, in eV", "methods_and_checks": ["Plane-wave PAW DFT in VASP 6.6.1, as the difference of total energies with and without a core hole, corrected on a surface for the hole's periodic images. Each functional takes the same structure, which r²SCAN+rVV10 in our DFT code relaxed, mostly from a learned potential's proposal. Each element's binding energies are tied to one measured line, so the functionals' agreement on their size shows little, and it's their changes between members that test them. The runs have a frozen core, and on our test molecules r²SCAN's 2p shifts of Al, Si, P and S were on average 6 to 7% larger than all-electron PySCF's, by up to 0.6 eV, and some metals' were off by as large a share or more. A small shift whose initial- and final-state parts nearly cancel can be off by a larger one. A member with unlike atoms of an element gives the sort that its note names. Unless the quantity names an element, that atom can be of another element from one member to the next, as the one that binds comes first. Outside metals each face has its own zero, its vacuum level, so a change of binding energy between faces includes that of their potentials, and spectra wouldn't show it as it stands. Members can differ in their site and coverage, and their own records have the known errors."], "members": [{"member": "bare Al(111)", "note": "2p3/2 of surface Al bonded to 6 Al, and to Cl of the species; its sort is unchecked against measurements", "r²SCAN": 0.37, "RPBE": 0.4, "PBEsol": 0.39}, {"member": "bare Co(0001)", "note": "2p3/2 of surface Co bonded to 9 Co, and to Si of the species; its own record has a doubt; its sort is unchecked against measurements", "r²SCAN": 0.02, "RPBE": 0.04, "PBEsol": 0.01}, {"member": "bare Mo(110)", "note": "3d5/2 of surface Mo bonded to 10 Mo, and to Si of the species; its own record has a doubt; its sort is unchecked against measurements", "r²SCAN": -0.48, "RPBE": -0.46, "PBEsol": -0.47}, {"member": "bare Pt(111)", "note": "4f7/2 of surface Pt bonded to 9 Pt, and to Si of the species; its own record has a doubt; its sort is unchecked against measurements", "r²SCAN": 0.74, "RPBE": 0.64, "PBEsol": 0.59}, {"member": "bare Rh(111)", "note": "3d5/2 of surface Rh bonded to 9 Rh, and to Si of the species; its sort is unchecked against measurements", "r²SCAN": -0.02, "RPBE": -0.06, "PBEsol": -0.1}, {"member": "bare Ru(0001)", "note": "3d5/2 of surface Ru bonded to 9 Ru, and to Si of the species; its own record has a doubt; its sort is unchecked against measurements", "r²SCAN": -0.31, "RPBE": -0.3, "PBEsol": -0.31}, {"member": "bare W(110)", "note": "4f7/2 of surface W bonded to 10 W, and to Si of the species; its own record has a doubt; its sort is unchecked against measurements", "r²SCAN": -0.53, "RPBE": -0.49, "PBEsol": -0.48}, {"member": "bare monoclinic HfO₂(-111)", "note": "4f7/2 of surface Hf bonded to 6 O, and to Cl of the species; its sort is unchecked against measurements", "r²SCAN": 0.09, "HSE06": 0.09, "PBEsol": 0.07}], "agreement": {"margin": 0.1, "all methods": {"on_each_member's_sign": {"agree": 5, "disagree": 0, "too_close_to_tell": 3}, "on_each_pair's_order": {"agree": 25, "disagree": 0, "too_close_to_tell": 3}}, "PBEsol against r²SCAN": {"on_each_member's_sign": {"agree": 5, "disagree": 0, "too_close_to_tell": 3}, "on_each_pair's_order": {"agree": 25, "disagree": 0, "too_close_to_tell": 3}, "mean_difference": -0.0225, "mean_absolute_difference_as_percent_of_the_mean_size": 13.3, "mean_absolute_difference_in_changes_between_members_as_percent_of_their_mean_size": 13.9}, "RPBE against r²SCAN": {"on_each_member's_sign": {"agree": 5, "disagree": 0, "too_close_to_tell": 2}, "on_each_pair's_order": {"agree": 19, "disagree": 0, "too_close_to_tell": 2}, "mean_difference": -0.00286, "mean_absolute_difference_as_percent_of_the_mean_size": 10.5, "mean_absolute_difference_in_changes_between_members_as_percent_of_their_mean_size": 9.8}}}]}